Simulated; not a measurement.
{"step": "RuF5* + AlH2* → RuF4* + AlH2F*", "face": "RuAl(110)", "about": "Part of a network of reactions for the thermal atomic layer deposition of RuAl on itself. The slab was cut from the crystal at rev-vdW-DF2's lattice (a = 2.993 Å), and is 6.3 Å thick, with its lowest 50% of atoms held and Al and Ru outermost. In rev-vdW-DF2 its surface energy is 42% above that of the lowest face that was tried, (100), at chemical potentials midway between those of the film's equilibria with its two neighbouring solids. In rev-vdW-DF2's tests of this slab with Cl, CO and an adatom, a finer k-mesh than the energies' moved an energy of adsorption by up to 0.007 eV (0.4%), a wider cell (where the site was the same) by 0.01 eV (0.6%), and more held layers by 0.05 eV (2.7%), where the percentages are of those energies' mean size. The clean slab has no moment in rev-vdW-DF2, but r²SCAN+rVV10 has a magnetic state that is 1 meV an atom lower, which isn't used.", "method": "Plane-wave PAW DFT in our DFT code. rev-vdW-DF2 made the structures and vibrations, from starts that learned potentials proposed, and r²SCAN+rVV10, optB88-vdW and RPBE are single points on those structures. optB88-vdW is close kin to rev-vdW-DF2, so their agreement shows little, and RPBE has no dispersion, so it binds large fragments too weakly. A star marks what is adsorbed. Each fragment is alone in its cell on a clean face, where a film that grows is crowded and rough. Energies are electronic, with no zero-point energy unless they say so. The slab is Al32Ru32, with its lowest 32 atoms held, in a cell of 1.01 nm² by 22.5 Å, with a dipole correction. Its k-mesh is 2×2 shifted for structures and 3×3 for energies, which are extrapolated from a Gaussian smearing of 0.2 eV. Each energy had a search for lower electronic states. rev-vdW-DF2's also tested for a magnet, and the other methods have spin only where it found one. Wavenumbers are with the slab held still, so by the reduced mass the stretch of a bond to one of its atoms is too low, by up to about half where that atom is much the lighter. Reactants and products are each at their lowest found, and apart, from runs that aren't among those timed here. For a metal complex that any cycle doses, a whole silane, H2, O2, O3 and N2O, that is only among the forms in which it lands from the gas. Atoms count as bonded within 1.22 times the sum of their covalent radii plus 0.1 Å, and hollows of different stacking aren't told apart.", "search": "The learned potential PET-MAD began 18 scans and 40 guesses with the bonds half made, and refined the lowest, which it also tried at 24 other places. Another learned potential climbed from 32 copies of the lowest tops. DFT tried 2 of the lowest paths, and a lower one may exist. Moves between sites and conformers are taken to be faster than the step. One calculator jumped between all these structures, which is the likely cause of any warning on its trajectory's energy.", "known_errors": ["Against 15 barriers of small molecules on Ru, Rh, Ir and NiAl, derived from measurements (three are those of functionals that match molecular beams, one of them RPBE), the mean absolute error was 0.41 eV (46% of the mean size) in rev-vdW-DF2, 0.50 (55%) in r²SCAN+rVV10, 0.35 (39%) in optB88-vdW and 0.16 (18%) in RPBE. On average rev-vdW-DF2 put the 7 from the gas 0.56 eV (77%) too low, the 5 splittings on the surface 0.29 eV (31%) too low and the 3 recombinations 0.28 eV (22%) too high. In rev-vdW-DF2, 29 differences between them of over 0.2 eV (0.87 on average) were 58% off, and 86% had the right sign. So rev-vdW-DF2 missed our pass mark (0.2 eV and 25%, with differences under 50% off and 85% right in sign). RPBE met it. Trends between faces are barely tested. No measured case had a halogen, a precursor or a large ligand, or was on Mo or a silicide.", "In all 26 whole reactions that were checked against tabulated enthalpies (of metal halides, carbonyls and RuO₄), all four methods put the way from the gaseous precursor to the film too far uphill, by a mean 1.6 to 1.9 eV a molecule (47% to 57% of the mean size). Their spread doesn't show this error, and how it's shared among the steps is unknown.", "A random 162 steps were searched again on PET-MAD alone, about three times as hard and from another seed. In rev-vdW-DF2 its top was over 0.1 eV lower (about 14% of a typical barrier) in 24, and that much higher in 11. Only 10 of the lower ones were converged saddles that lead to the products, and those were at most 0.5 eV lower.", "As a test of the program alone, VASP made r²SCAN+rVV10 single points on the same structures for 1099 steps of smaller fragments without spin. Its barriers differed from our DFT code's by a mean 0.004 eV (0.6% of their mean size), and by at most 0.03."], "outcome": "The top is a saddle that was converged on DFT's forces, with a negative curvature along its mode. DFT relaxations from its two sides gave the structures before and after it. Those could stop at 0.05 eV/Å, so either may be a shelf and no true minimum.", "top_above_the_reactants_eV": {"rev-vdW-DF2": -0.14, "r²SCAN+rVV10": -0.13, "optB88-vdW": -0.15, "RPBE": -0.1, "range": "0.05 eV, 38% of their mean size (0.02 eV without RPBE)"}, "reaction_energy_eV": {"rev-vdW-DF2": -2.55, "r²SCAN+rVV10": -2.66, "optB88-vdW": -2.51, "RPBE": -2.6, "range": "0.15 eV, 6% of their mean size (0.15 eV without RPBE)", "signs": "agree"}, "rates": {"about": "By transition-state theory, at kT/h over the highest in free energy of the top and the two sides, with no tunnelling, diffusion or count of equivalent paths. Where two fragments meet, a constant is per site, and is to be multiplied by both coverages. The adsorbate's atoms vibrate harmonically on a rigid slab, with imaginary modes and those under 50 cm⁻¹ raised to that, which understates the entropy of what is loosely bound.", "°C": [200, 300, 400], "forward": "In every method its free energy only falls, so it's at the theory's ceiling of kT/h, about 1e13 per s.", "backward": {"rev-vdW-DF2_zero_point_change_to_the_top_eV": -0.01, "rev-vdW-DF2_prefactor_over_the_top_at_300_°C_per_s": "2.3e+12", "log10_rate_constant_per_s": {"rev-vdW-DF2": [-14.3, -9.5, -6.1], "r²SCAN+rVV10": [-15.4, -10.4, -6.9], "optB88-vdW": [-13.9, -9.2, -5.8], "RPBE": [-14.9, -9.9, -6.5], "range": [1.5, 1.2, 1.1], "range_without_RPBE": [1.5, 1.2, 1.1]}}}, "in_rev-vdW-DF2": {"apart": {"RuF5*": "Ru to 2 Al and 1 Ru; F to 1 Al (×4)", "AlH2*": "Al to 2 Al and 2 Ru; H to 1 Ru", "AlH2F*": "Al to 2 Al and 2 Ru; H to 1 Ru (×2)", "RuF4*": "Ru to 4 Al and 1 Ru; F to 1 Al (×4)"}, "along_the_path": {"before": {"eV_against_the_top_on_the_structures_mesh": 0.0, "parting_Ru1–F3_Å": 2.19, "forming_F3–Al7_Å": 2.7, "bonded": "Ru to 2 Al and 1 Ru; F to 1 Al (×4); Al to 2 Al and 2 Ru; H to 1 Ru"}, "top": {"eV_against_the_top_on_the_structures_mesh": 0.0, "parting_Ru1–F3_Å": 2.21, "forming_F3–Al7_Å": 2.53, "bonded": "Ru to 2 Al and 1 Ru; F to 1 Al (×4); Al to 2 Al and 2 Ru; H to 1 Ru"}, "after": {"eV_against_the_top_on_the_structures_mesh": -0.82, "parting_Ru1–F3_Å": 3.21, "forming_F3–Al7_Å": 1.8, "bonded": "Ru to 2 Al and 1 Ru; F to 1 Al (×4); F to 1 Ru; Al to 2 Al and 2 Ru; H to 1 Ru"}}, "at_the_top": {"bonds_to_the_slab_Å": {"Ru1–Ru(s)": [2.29], "Ru1–Al(s)": [3.08, 3.09], "F2–Al(s)": [1.82], "F3–Al(s)": [1.87], "F5–Al(s)": [1.85], "F6–Al(s)": [1.85], "Al7–Ru(s)": [2.5, 2.51], "Al7–Al(s)": [2.75, 2.92], "H9–Ru(s)": [1.67]}, "own_bonds_Å": {"Ru1–F2": 2.13, "Ru1–F3": 2.21, "Ru1–F4": 1.92, "Ru1–F5": 2.06, "Ru1–F6": 2.07, "Al7–H8": 1.58, "Al7–H9": 1.97}, "bader_charge_e": -1.48, "bader_charges_e": {"Ru1": 1.35, "F2": -0.8, "F3": -0.84, "F4": -0.55, "F5": -0.78, "F6": -0.78, "Al7": 1.91, "H8": -0.66, "H9": -0.35}, "work_function_eV": {"clean": 4.91, "with_it": 6.06}, "d_band_centre_of_the_bonded_atoms_when_clean_eV": -0.83, "largest_move_of_a_slab_atom_Å": 0.4, "wavenumbers_cm-1": "49 67 87 97 112 122 148 167 174 199 201 250 298 321 331 343 348 368 397 410 412 440 448 566 688 1757 1912", "structure_Å": "Ru1 0.00 0.00 2.00; F2 -2.12 -0.23 2.04; F3 0.53 -2.14 1.88; F4 -0.12 -0.51 3.85; F5 -0.46 2.00 2.10; F6 2.06 0.22 2.02; Al7 2.54 -3.67 1.97; H8 2.82 -3.59 3.52; H9 1.43 -5.26 1.72; Al(s) -0.86 2.45 0.35; Al(s) 2.55 -0.04 0.26; Ru(s) -0.18 -0.15 -0.28; Al(s) -2.80 -0.09 0.36; Al(s) 0.82 -2.60 0.10; Al(s) 4.25 -4.94 -0.03; Ru(s) 1.63 -5.03 0.08; Ru(s) 3.48 -2.47 -0.03"}}, "notes": ["In rev-vdW-DF2, r²SCAN+rVV10, optB88-vdW, RPBE the top lies below the reactants or the products, so the barrier is only the rise to the higher of those."], "doubts": ["Some of these results are doubtful; see the notes after them."], "notes_on_the_results": {"doubts": ["RuF4* has a moment, but r²SCAN+rVV10 would make the whole slab a magnet. So that method ran without spin, and its energy includes rev-vdW-DF2's change with spin, of -0.00 eV.", "On a rigid slab the saddle has no imaginary mode, so its lowest one is left out of the rates.", "The minimum just before the top, with the reactants side by side, lies 0.14 eV below them apart, so the barrier from there is that much higher."]}, "run_times": ["a search for a fragment's poses with the learned potential PET-MAD (70 atoms): 698 s on 16 vCPUs (AMD EPYC).", "a search for a step's saddles with the learned potential PET-MAD (73 atoms): 454 s on 16 vCPUs (AMD EPYC).", "rev-vdW-DF2 search for a saddle and its ends in our DFT code, with the learned potential PET-MAD choosing the steps, 2 runs (73 atoms): 374 to 1,393 s each on 16 vCPUs (AMD EPYC, Intel Xeon).", "rev-vdW-DF2 relaxation of a slab in our DFT code (64 atoms): 22 s on 16 vCPUs (AMD EPYC).", "rev-vdW-DF2 single point on a slab in our DFT code, with a search for lower electronic states, 3 runs (64 to 73 atoms): 40 to 566 s each on 16 vCPUs (AMD EPYC, Intel Xeon).", "r²SCAN+rVV10 single point on a slab in our DFT code, with a search for lower electronic states, 2 runs (64 to 73 atoms): 60 to 278 s each on 16 vCPUs (AMD EPYC, Intel Xeon).", "optB88-vdW single point on a slab in our DFT code, with a search for lower electronic states, 2 runs (64 to 73 atoms): 33 to 61 s each on 16 vCPUs (AMD EPYC, Intel Xeon).", "RPBE single point on a slab in our DFT code, with a search for lower electronic states, 2 runs (64 to 73 atoms): 22 to 39 s each on 16 vCPUs (Intel Xeon).", "searches for saddles and their ends with a learned potential, and not DFT (73 atoms): 31 s on one shared H100.", "rev-vdW-DF2 force constants of an adsorbate by finite differences in our DFT code, 2 runs (73 atoms): 270 to 325 s each on 16 vCPUs (AMD EPYC, Intel Xeon)."]}